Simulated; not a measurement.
{"formula": "Li4HP5O15", "space_group": "P-1", "property": "orbital make-up of the electronic states", "method": {"name": "r²SCAN, with Löwdin's projections of the states", "program": "our DFT code", "known_error": "In our tests on 61 crystals, our DFT code and VASP agreed within 0.05 eV on a centre and 1 point on a share nine times in ten, but another choice of orbitals often changes a share by 10 to 60% of itself, and typically moves a centre by 0.1 eV, or by 0.3 for an early metal's d and 0.7 for a metal's p."}, "notes": ["Our DFT code projects the states on free atoms' orbitals, made orthogonal by Löwdin's method, and our own script averages over energy, so counts and shares are approximate.", "A shell's centre is the mean energy of the middle 80% of its filled states, over all its element's atoms, and its marks are the means around their 10% and 90% points. Its count includes its share of the bonds, so a formally empty shell has one too.", "What a shell has below the lowest energy that is counted, as in the 2s bands of N, O and F, is left out, so its count can be short.", "Energies are from the valence-band top, and states are counted down to −12 eV. A shell may have gaps between its marks, so its centre is a mean and needn't be a level. Weight in a distant band can pull a mark far out, and the centre too.", "The shares of the highest filled and the lowest empty state are means over any states that are degenerate with them. Those within 0.3 eV can differ, since a flatter band nearby can outweigh that state.", "The remaining notes are on the crystal's structure and ground state.", "The gap in r²SCAN is typically 20 to 30% too narrow, by our tests."], "caution": "Some of these results are doubtful; see the notes after them.", "values": {"filled_shells": {"H 1s": {"electrons_per_atom": 0.4, "centre_eV": -7.39, "lower_mark_eV": -9.5, "upper_mark_eV": -4.4}, "P 3p": {"electrons_per_atom": 1.2, "centre_eV": -5.52, "lower_mark_eV": -9.9, "upper_mark_eV": -1.8}, "O 2p": {"electrons_per_atom": 5.0, "centre_eV": -2.69, "lower_mark_eV": -7.0, "upper_mark_eV": -0.4}}, "shares_within_0.3_eV_of_the_valence_band_top_percent": {"O 2p": 97, "P 3p": 1, "the rest": 2}, "shares_within_0.3_eV_of_the_conduction_band_bottom_percent": {"O 2p": 6, "H 1s": 2, "P 3p": 1, "the rest": 91}, "shares_of_the_highest_filled_state_percent": {"O 2p": 97, "P 3p": 1, "the rest": 2}, "shares_of_the_lowest_empty_state_percent": {"O 2p": 4, "H 1s": 2, "P 3p": 1, "the rest": 93}}, "structure": {"cell": {"a": 6.615, "b": 7.258, "c": 11.413, "alpha": 72.49, "beta": 83.66, "gamma": 85.56}, "sites": [["Li", "2i", 0.0738, 0.1033, 0.3239], ["Li", "2i", 0.1131, 0.139, 0.0549], ["Li", "2i", 0.1869, 0.1879, 0.765], ["Li", "2i", 0.2212, 0.211, 0.5126], ["H", "2i", 0.4613, 0.1967, 0.9193], ["P", "2i", 0.1089, 0.5241, 0.1406], ["P", "2i", 0.2091, 0.6232, 0.5498], ["P", "2i", 0.2974, 0.7412, 0.2742], ["P", "2i", 0.3577, 0.7796, 0.9385], ["P", "2i", 0.4294, 0.8442, 0.671], ["O", "2i", 0.0366, 0.7677, 0.5477], ["O", "2i", 0.0648, 0.332, 0.8847], ["O", "2i", 0.0769, 0.3149, 0.1672], ["O", "2i", 0.1308, 0.8938, 0.2451], ["O", "2i", 0.1781, 0.4121, 0.5971], ["O", "2i", 0.1949, 0.9345, 0.9286], ["O", "2i", 0.229, 0.5485, 0.25], ["O", "2i", 0.2593, 0.9939, 0.6567], ["O", "2i", 0.2823, 0.5782, 0.0248], ["O", "2i", 0.3319, 0.6639, 0.4158], ["O", "2i", 0.36, 0.1023, 0.3807], ["O", "2i", 0.3816, 0.6674, 0.6241], ["O", "2i", 0.4324, 0.7299, 0.8161], ["O", "2i", 0.4433, 0.1874, 0.0135], ["O", "2i", 0.4951, 0.2122, 0.7911]], "relaxed_in": "r²SCAN", "starting_structure": "a calculated one from the Materials Project"}, "ground_state": {"method": "r²SCAN", "program": "our DFT code", "energy_above_hull_meV_per_atom": 0, "magnetic_order": "none"}, "notes_on_the_results": {"notes": ["The rest of the states lies in shells that aren't named, such as most elements' outer s, or in no orbital, as between the atoms. At the conduction-band bottom it is so large that the named shells are a poor description. Most metals' empty p shells aren't projected on, so their neighbours' counts and shares take in part of that weight."]}, "run_times": {"this_property": ["Our DFT code, r²SCAN single point with density of states (50 atoms, 48 k-points, 360-point k-mesh for the density of states): 2.0 min on 16 vCPUs (AMD EPYC)."]}}